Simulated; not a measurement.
{"formula": "Tl3Cu3Ta2S8", "space_group": "C2", "property": "electronic permittivity and Born charges", "method": {"name": "HSE06 perturbation theory, with the ions held, on the structure from r²SCAN+rVV10", "program": "dft", "known_error": "In our tests of HSE06 on 19 crystals without moments, the electronic permittivity was typically 2% from the measured one, and at worst 35% too low."}, "notes": ["The indices and the reflectance, at normal incidence, hold well below the gap and above the vibrations, and the polarisability is by Clausius and Mossotti's relation. A single permittivity is a mean over directions, and the single index and the reflectance follow from the mean electronic permittivity. The principal indices are listed lowest first, and the birefringence is their spread.", "Tensors have x along a and y in the plane of a and b, and a Born tensor is that of the atom at its site's listed position, with a row for each direction of the field. An element's sites are numbered in the structure's order.", "The structure's stability wasn't tested in HSE06.", "The values leave out spin–orbit coupling.", "The remaining notes are on the crystal's structure and ground state.", "r²SCAN+rVV10 puts Cu's and Ag's filled d levels too high, so such a compound's gap is typically 0.6 to 1.1 eV too narrow, and can close.", "With spin–orbit coupling a gap in r²SCAN+rVV10 is usually too narrow, so it needn't be nearer the real one than the gap without."], "values": {"electronic_permittivity": 5.97, "refractive_index": 2.44, "principal_refractive_indices": [2.397, 2.41, 2.518], "birefringence": 0.121, "reflectance_below_the_gap": 0.176, "electronic_polarisability_Å3_per_formula_unit": 56.8, "electronic_permittivity_tensor": [[5.79, 0, -0.03], [0, 6.34, 0], [-0.03, 0, 5.77]], "born_charges_e": [{"site": "Tl1", "mean": 2.16, "tensor": [[2.47, 0, -0.6], [0, 1.8, 0], [-0.74, 0, 2.23]]}, {"site": "Tl2", "mean": 2.08, "tensor": [[1.81, -0.16, -0.18], [-0.19, 1.86, 0.15], [-0.03, 0, 2.57]]}, {"site": "Cu1", "mean": 0.23, "tensor": [[0.02, 0, -0.2], [0, 0.46, 0], [-0.23, 0, 0.21]]}, {"site": "Cu2", "mean": 0.28, "tensor": [[0.47, -0.04, 0.07], [-0.08, -0.05, 0.04], [0.04, 0, 0.43]]}, {"site": "Ta", "mean": 2.57, "tensor": [[2.39, -0.14, 0.28], [-0.2, 3.39, 0.28], [0.08, 0.39, 1.91]]}, {"site": "S1", "mean": -1.38, "tensor": [[-1.84, -0.48, 0.48], [-0.63, -1.49, 0.4], [0.37, 0.2, -0.79]]}, {"site": "S2", "mean": -1.29, "tensor": [[-0.69, 0.19, -0.46], [0, -1.28, 0.8], [-0.29, 0.56, -1.88]]}, {"site": "S3", "mean": -1.8, "tensor": [[-1.43, -0.17, -0.26], [-0.34, -1.83, -0.98], [-0.08, -0.58, -2.15]]}, {"site": "S4", "mean": -1.66, "tensor": [[-1.95, 0.74, 0.48], [1.13, -1.74, -0.3], [0.38, -0.33, -1.3]]}]}, "structure": {"cell": {"a": 19.234, "b": 5.514, "c": 7.237, "beta": 96.31}, "sites": [["Tl", "2a", 0, 0, 0], ["Tl", "4c", 0.1785, 0.5091, 0.2071], ["Cu", "2b", 0, 0.747, 0.5], ["Cu", "4c", 0.1263, 0.2452, 0.6808], ["Ta", "4c", 0.1317, 0.7449, 0.6911], ["S", "4c", 0.0383, 0.5094, 0.7564], ["S", "4c", 0.0945, 0.9798, 0.436], ["S", "4c", 0.1663, 1.0016, 0.9319], ["S", "4c", 0.2191, 0.4918, 0.6293]], "relaxed_in": "r²SCAN+rVV10", "starting_structure": "a calculated one from the Materials Project"}, "ground_state": {"method": "r²SCAN+rVV10", "program": "dft", "energy_above_hull_meV_per_atom": 0, "magnetic_order": "none"}, "run_times": {"this_property": ["HSE06 single point (16 atoms, 15 k-points): 28 s on 16 vCPUs (AMD EPYC).", "HSE06 DFPT permittivity and Born charges with their ground state (16 atoms, 15 k-points, further k-points of its own for the field's response): 77 s on 32 vCPUs (AMD EPYC).", "Together these used 49 vCPU-minutes."]}}